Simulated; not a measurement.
{"formula": "HfZrO4", "space_group": "Cmmm", "property": "relaxed structure and formation energy", "method": {"name": "r²SCAN", "program": "dft", "known_error": "On oxides and halides in our tests, it missed measured formation enthalpies by 0.07 eV per atom and volumes by 1% on average. Its competing phases and elements may have used one too. Put on one zero, their energies agreed within 0.13 meV per atom in nine of ten, but about one magnetic run in fifty ended in another state."}, "notes": ["A learned potential took the relaxation's first steps, and DFT finished it. No distortion of lower symmetry was looked for, except any that an order of spins or orbitals brings, so the crystal may be unstable against one.", "The values with spin–orbit coupling rest on a further run, with no atom moved. All the others leave it out.", "The hull is built from a list of measured and predicted phases of these elements, in the same method. Most of those were relaxed by a learned potential and then loosely by DFT, which in a few left the potential's cell as it was.", "In our tests the cohesive energies of 22 transition metals missed by 0.4 eV per atom on average, and a compound carries its elements' errors in proportion.", "A label such as O1 counts that element's sites, in the structure's order.", "The formation energy is relative to hcp Hf, ω-Zr (lower in r²SCAN than its usual form) and O₂ molecules.", "The relaxed crystal is itself among the listed phases, one from the Materials Project.", "The gap in r²SCAN is typically 20 to 30% too narrow, by our tests."], "structure": {"cell": {"a": 6.856, "b": 6.871, "c": 3.238}, "sites": [["Hf", "2a", 0, 0, 0], ["Zr", "2c", 0.5, 0, 0.5], ["O", "4g", 0.3043, 0, 0], ["O", "4j", 0, 0.1935, 0.5]], "relaxed_in": "r²SCAN", "before_relaxation": {"source": "a calculated one from the Materials Project", "space_group": "Cmmm", "cell": {"a": 6.919, "b": 6.934, "c": 3.253}, "sites": [["Hf", "2a", 0, 0, 0], ["Zr", "2c", 0.5, 0, 0.5], ["O", "4g", 0.3028, 0, 0], ["O", "4j", 0, 0.192, 0.5]]}}, "values": {"formation_energy_eV_per_atom": -3.72, "energy_above_hull_meV_per_atom": 52, "cohesive_energy_eV_per_atom": 7.62, "band_gap_eV": 4.2, "gap_is_direct": true, "least_direct_gap_eV": 4.2, "density_g_per_cm3": 7.26, "volume_Å3_per_atom": 12.71, "magnetic_order": "none", "formation_energy_with_spin_orbit_eV_per_atom": -3.718, "band_gap_with_spin_orbit_eV": 4.2, "least_direct_gap_with_spin_orbit_eV": 4.2, "dimensions_of_bonding": 3, "is_polar": false, "nearest_neighbours_Å": {"Hf–O": 2.09, "Zr–O": 2.1}, "neighbours": {"Hf": "6 O (2 at 2.09 and 4 at 2.10 Å) [HfO₆ octahedron, angles 79 to 101°]", "Zr": "6 O (4 at 2.10 and 2 at 2.11 Å) [ZrO₆ octahedron, angles 79 to 101°]", "O1": "1 Hf at 2.09 Å and 2 Zr at 2.10 Å", "O2": "2 Hf at 2.10 Å and 1 Zr at 2.11 Å"}, "shortest_distances_of_other_pairs_Å": {"Hf–Hf": 3.24, "Zr–Zr": 3.24, "Hf–Zr": 3.79}, "lowest_mixture_of_other_formulas": [{"formula": "HfO2", "space_group": "P2_1/c", "share_of_atoms": 0.5, "formation_energy_eV_per_atom": -3.802, "structure_is_from": "the Materials Project"}, {"formula": "ZrO2", "space_group": "P2_1/c", "share_of_atoms": 0.5, "formation_energy_eV_per_atom": -3.742, "structure_is_from": "the Materials Project"}], "energy_above_that_mixture_meV_per_atom": 52}, "notes_on_the_results": {"notes": ["Through its 6 O, Hf shares edges with 2 Hf, and corners with 8 Zr. Through its 6 O, Zr shares edges with 2 Zr, and corners with 8 Hf.", "Another structure of this formula, one from the Materials Project in space group I4_1md, lies 15 meV per atom below the crystal. That structure has a formation energy of −3.734 eV per atom and 11.2 Å³ per atom, and is listed with 24 atoms in its primitive cell. On its own mesh of k-points, that structure's gap is 4.8 eV in r²SCAN.", "No moments survive from a start with parallel spins.", "The band gap is direct, at Γ."]}, "run_times": {"relaxation_and_ground_state": ["The learned potential PET-MAD, first guess at the structure, which DFT may not use (6 atoms): 13 s on 4 vCPUs (AMD EPYC).", "r²SCAN single point, 3 runs (6 atoms): from 5 s (72 k-points) to 8 s (128 k-points, spin-polarised) on 4 vCPUs (AMD EPYC), summing to 20 s.", "r²SCAN relaxation (6 atoms, 128 k-points, 5 steps): 6 s on 4 vCPUs (AMD EPYC).", "r²SCAN single point with band energies, 2 runs (6 atoms, 128 k-points): 6 s (bands at 8 k-points) and 8 s (bands at 141 k-points) on 4 vCPUs (AMD EPYC).", "r²SCAN+SOC single point with band energies (6 atoms, 72 k-points, bands at 9 k-points): 9 s on 4 vCPUs (AMD EPYC).", "Together these used 4.1 vCPU-minutes."]}}